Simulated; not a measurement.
{"formula": "Ba4Bi3F17", "space_group": "P1", "property": "band gap", "method": {"name": "HSE06, without phonons or spin–orbit coupling, but for the values that name the coupling", "program": "dft", "known_error": "In our tests on 56 compounds of Tl, Pb or Bi, HSE06 without spin–orbit coupling missed the measured gap by 0.5 eV on average, and was usually too wide."}, "notes": ["The change that spin–orbit coupling makes to the gap is from HSE06 made self-consistent with it.", "HSE06's band edges weren't searched for again with the coupling, so its gap with that may really be narrower.", "In our tests on 16 gaps under 4 eV, HSE06 with the coupling was 0.2 eV narrower than measured on average, and it can be 1 eV narrower in an ionic crystal.", "Coordinates of k are in the reciprocal axes of the conventional cell."], "caution": "The crystal's structure or ground state is in some doubt; see the notes after the results.", "values": {"band_gap_eV": 6.47, "gap_type": "direct", "valence_top_at": "zone-boundary point k = (0.5, 0, 0)", "conduction_bottom_at": "zone-boundary point k = (0.5, 0, 0)", "least_direct_gap_eV": 6.47, "band_gap_with_spin_orbit_eV": 5.44, "gap_type_with_spin_orbit": "indirect, but nearly direct", "least_direct_gap_with_spin_orbit_eV": 5.46}, "structure": {"cell": {"a": 9.43, "b": 9.477, "c": 9.53, "alpha": 72.69, "beta": 72.76, "gamma": 72.93}, "sites": [["Ba", "1a", 0, 0, 0], ["Ba", "1a", 0.0394, 0.6259, 0.791], ["Ba", "1a", 0.1968, 0.9508, 0.3683], ["Ba", "1a", 0.2467, 0.5773, 0.1722], ["Ba", "1a", 0.3677, 0.2018, 0.9396], ["Ba", "1a", 0.4191, 0.8372, 0.7455], ["Ba", "1a", 0.5709, 0.1577, 0.3276], ["Ba", "1a", 0.6165, 0.7824, 0.1115], ["Bi", "1a", 0.1219, 0.2722, 0.5979], ["Bi", "1a", 0.4618, 0.5055, 0.5209], ["Bi", "1a", 0.6911, 0.425, 0.8978], ["Bi", "1a", 0.7808, 0.0663, 0.671], ["Bi", "1a", 0.8422, 0.7349, 0.4421], ["Bi", "1a", 0.9254, 0.3511, 0.2187], ["F", "1a", 0.0396, 0.0467, 0.6725], ["F", "1a", 0.0479, 0.8139, 0.2694], ["F", "1a", 0.0506, 0.5437, 0.5105], ["F", "1a", 0.0977, 0.1521, 0.1317], ["F", "1a", 0.1226, 0.2832, 0.3431], ["F", "1a", 0.1315, 0.4352, 0.0371], ["F", "1a", 0.171, 0.7472, 0.9208], ["F", "1a", 0.2314, 0.1038, 0.7955], ["F", "1a", 0.2624, 0.4039, 0.7012], ["F", "1a", 0.288, 0.7154, 0.6022], ["F", "1a", 0.3127, 0.8894, 0.0546], ["F", "1a", 0.3294, 0.0623, 0.5109], ["F", "1a", 0.3506, 0.3845, 0.413], ["F", "1a", 0.3827, 0.6791, 0.3189], ["F", "1a", 0.4477, 0.0321, 0.1936], ["F", "1a", 0.4831, 0.346, 0.0776], ["F", "1a", 0.5055, 0.4837, 0.7663], ["F", "1a", 0.5211, 0.6265, 0.9786], ["F", "1a", 0.5655, 0.2349, 0.6089], ["F", "1a", 0.573, 0.9713, 0.8394], ["F", "1a", 0.6019, 0.6942, 0.4552], ["F", "1a", 0.6511, 0.4371, 0.3142], ["F", "1a", 0.6645, 0.9348, 0.5453], ["F", "1a", 0.7065, 0.174, 0.8752], ["F", "1a", 0.7568, 0.6334, 0.7144], ["F", "1a", 0.7626, 0.9102, 0.233], ["F", "1a", 0.7983, 0.244, 0.1051], ["F", "1a", 0.8152, 0.535, 0.0157], ["F", "1a", 0.8529, 0.8692, 0.8865], ["F", "1a", 0.8638, 0.3084, 0.5902], ["F", "1a", 0.8667, 0.1338, 0.3947], ["F", "1a", 0.914, 0.5937, 0.2555], ["F", "1a", 0.9549, 0.8435, 0.5646], ["F", "1a", 0.9722, 0.3331, 0.8182]], "relaxed_in": "r²SCAN", "starting_structure": "a calculated one from the Materials Project"}, "ground_state": {"method": "r²SCAN", "program": "dft", "energy_above_hull_meV_per_atom": 0, "band_gap_eV": 5.55, "band_gap_with_spin_orbit_eV": 4.57, "magnetic_order": "none"}, "notes_on_the_results": {"notes": ["The valence bands are as high at the zone-boundary point k = (0.5, 0.5, 0.5), to within 0.01 eV.", "The remaining notes are on the crystal's structure and ground state.", "The ground state's band edges weren't searched for again with spin–orbit coupling, so its gap with that may be too wide."]}, "run_times": {"this_property": ["HSE06 single point with band energies, 2 runs (48 atoms, 8 k-points): 69 s (bands at 2 k-points) and 75 s (bands at 4 k-points) on 32 vCPUs (AMD EPYC).", "HSE06+SOC single point with band energies (48 atoms, 8 k-points, bands at 2 k-points): 7.9 min on 32 vCPUs (AMD EPYC).", "Together these used 5.5 vCPU-hours."]}}